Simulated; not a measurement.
{"film": "amorphous In–Ga–Zn oxide (In:Ga:Zn = 1:3:6)", "defect": "an oxygen vacancy", "method": "Plane-wave PAW DFT in VASP 6.6.1, with the potentials In_d, Ga_d_GW, Zn, O and H, at 450 eV, in a periodic amorphous cell of about 72 metal atoms, made self-consistent at the one k-point (¼, ¼, ¼). Each run begins with a rough one in PBEsol, which in a charged cell gives a BRMIX warning, as it starts from neutral atoms. Every run is a single point at a structure that r²SCAN relaxed in our DFT code, in a cell that a learned potential had quenched. A defect's structure is a minimum from a search about one site. It needn't be the lowest there, nor its charge the stable one. The cell has one defect for about 100 O, and a uniform background cancels any charge. Its O are matched to the perfect film's by the least movement, which also names any vacant site, and a distance from the defect is from the nearest of that site and its H. r²SCAN and LAK are meta-GGAs, and HSE06 is a screened hybrid. A quadrupole coupling, as NMR sees it, is C_Q = eQV_zz/h, where V_zz is the largest principal value in size of the electric field gradient at the nucleus, with the atoms at rest and no spin. η is that tensor's asymmetry, from 0 to 1, and near 1 the sign of C_Q means little. Q is 2.85783 for ²H, −25.58 for ¹⁷O, 772 for ¹¹⁵In, 107 for ⁷¹Ga and 122 for ⁶⁷Zn, in mb (Pyykkö, Mol. Phys. 116, 1328, 2018), the last good to 8%. The cores are frozen, so their polarisation is left out. The atoms described are any H, any hydroxyl's O, the nearest metal to any H on metal and, where electrons are trapped, the nearby metal or pair of metals whose spheres gain most s electrons in r²SCAN. Beside an H, those must also match the metals that hold the electrons in our DFT code. If that leaves no O or no metal, the most changed one is added, which is that within 4 Å whose 1s level the defect moves most, up or down. In, Ga and Zn count as bonded to O within 2.65, 2.35 and 2.5 Å, and to H within 2.45, 2.2 and 2.25, and H to O within 1.3.", "film's_making": "The film is modelled by 8 cubic, periodic and stoichiometric cells of 154 atoms, with no surface and no hydrogen of their own. A learned potential cooled each from a melt, at 10 K/ps from 1,900 to 700 K, at no pressure. r²SCAN relaxed the cells to zero pressure, though a cube keeps a shear stress of about 1 GPa, and aged them: it put a vacancy (neutral, and +2) or a proton at each O, or a hydride beside each metal atom, relaxed, undid that and relaxed again, and kept any form that was over 0.04 eV lower with no O–O or metal–metal bond. A wider search can still find lower ones. A sputtered or ALD film isn't made so, and its structure may differ.", "known_errors": "Against PySCF's r²SCAN with all electrons in 11 small molecules, the gradients at In, Ga and Zn were on average 10 to 12% too small with the usual potentials, and 2 to 4% with semicore ones, which free the next s and p shells. With either they were about 4% too small at O, and 3% too large at H. In four cells of amorphous InGaZnO₄, semicore potentials raised In's by 10%, Ga's by 9% and Zn's by 4%. No value here is corrected for that. In five defects' cells with the usual potentials, a cutoff of 600 eV or four k-points moved an element's in r²SCAN by under 1% on average. No larger cell was tried, and no second code has repeated a film.", "lab_check": "Against seven measured couplings of Zn, Ga and O in crystalline oxides and hydroxides, r²SCAN's median miss was 20%, which misses our bar of 15%, LAK's 20% and HSE06's 18%. r²SCAN's were 20 to 26% too small at three Ga, 43% at the one Zn, and up to 17% too large at three O. With semicore potentials, which we tried afterwards, its median miss was 18%. We found none at In or H, or in a film.", "series": "Quadrupole couplings: oxygen vacancies in amorphous In–Ga–Zn oxide (In:Ga:Zn = 1:3:6)", "cell": {"name": "cell 7, site 151", "atoms_with_no_defect": "In7 Ga21 Zn42 O84", "side_Å": 12.59, "film's_density_g/cm³": 5.44}, "charge": "+2", "metals_about_the_vacant_site_in_the_perfect_film": "InZn3", "atoms_within_4_Å_of_the_defect_or_described_below,_by_their_numbers_in_this_cell,_xyz_in_Å": "the vacant site: 0.00 0.00 0.00; O 78: -1.51 -0.68 -0.19; Zn 40: -0.50 -0.02 -1.92; Zn 46: -1.12 -0.21 1.65; In 4: 1.86 -1.02 1.21; Zn 37: 1.40 1.93 -0.63; O 131: 1.31 0.72 -2.11; O 129: 2.18 1.05 0.97; O 144: -0.37 2.61 -0.67; O 151: 0.49 -0.12 2.80; Zn 51: 0.37 -2.70 -0.86; O 88: 0.49 -2.61 1.10; O 98: 2.31 -1.67 -0.79; O 82: -0.29 -1.86 -2.40; O 70: -2.35 1.42 1.34; Zn 50: -2.99 0.66 -0.42; Ga 25: -1.32 2.93 0.92; O 141: -2.27 0.76 -2.35; Zn 49: -2.43 -2.33 -0.49; Zn 32: 1.30 1.77 2.65; Ga 17: 2.51 -0.67 -2.34; O 120: -1.86 -1.65 2.76; O 84: -0.13 3.03 2.25", "about_this_form": ["A wider search in r²SCAN has since found a lower form at this site and charge."], "nuclei": [{"nucleus": "¹⁷O of atom 120", "is": "the most changed O within 4 Å", "neighbours_(and_how_many_O_each_metal_has)": "Zn at 1.87 Å (4 O), Zn at 1.97 Å (4 O), Zn at 2.03 Å (4 O), In at 2.23 Å (5 O)", "from_the_defect_Å": 3.72, "in_the_perfect_film": "Zn at 1.87 Å (4 O), Zn at 1.91 Å (4 O), Zn at 1.92 Å (4 O)", "moved_from_there_Å": 0.57, "in_the_perfect_film_in_r²SCAN": {"C_Q_MHz": -2.09, "η": 0.95}, "C_Q_MHz": {"r²SCAN": 2.24, "LAK": 2.23, "HSE06": 2.25}, "η": {"r²SCAN": 0.81, "LAK": 0.76, "HSE06": 0.84}}, {"nucleus": "⁶⁷Zn of atom 37", "is": "the most changed metal within 4 Å", "neighbours": "O at 1.90, 1.91, 1.98 and 2.06 Å; nearest metal Ga at 2.87 Å", "from_the_defect_Å": 2.47, "in_the_perfect_film": "O at 1.90, 1.94, 2.07, 2.08 and 2.32 Å; nearest metal Ga at 2.94 Å", "moved_from_there_Å": 0.43, "in_the_perfect_film_in_r²SCAN": {"C_Q_MHz": -13.7, "η": 0.91}, "C_Q_MHz": {"r²SCAN": 23.8, "LAK": 24.1, "HSE06": 24.3}, "η": {"r²SCAN": 0.28, "LAK": 0.29, "HSE06": 0.3}}], "other_atoms_within_4_Å": {"columns": "the atom (and its neighbours), its distance from the defect in Å, C_Q in MHz in the perfect film in r²SCAN, the same here in r²SCAN, LAK and HSE06, and η here in r²SCAN", "rows": ["O 78 (Zn4, was Zn5) 1.67 3.52 -2.51 -2.51 -2.49 0.36", "Zn 40 (4 O) 1.98 33.2 26.3 26.8 26.8 0.21", "Zn 46 (4 O) 2.00 -25.3 -20.1 -20.4 -21.0 0.83", "In 4 (5 O) 2.45 84 -189 -186 -200 0.65", "O 131 (GaZn2, was InGaZn) 2.59 3.36 3.93 3.60 4.05 0.33", "O 129 (InGaZn2) 2.60 2.69 -2.14 -2.01 -2.30 0.30", "O 144 (InGaZn) 2.72 5.07 4.11 3.84 4.29 0.50", "O 151 (InZn3) 2.84 2.89 -3.25 -3.13 -3.33 0.58", "Zn 51 (4 O) 2.86 -22.0 -30.9 -31.3 -32.6 0.77", "O 88 (In2Zn, was In3Zn) 2.87 4.38 4.88 4.58 5.10 0.15", "O 98 (InGaZn2, was InGaZn) 2.96 4.95 -3.31 -3.11 -3.48 0.96", "O 82 (Zn3) 3.06 4.38 3.57 3.44 3.71 0.39", "O 70 (GaZn3) 3.06 2.48 -2.38 -2.26 -2.47 0.21", "Zn 50 (4 O, was 5 O) 3.09 -16.4 30.5 31.0 30.6 0.57", "Ga 25 (4 O) 3.34 -14.5 -16.2 -16.2 -16.9 0.58", "O 141 (GaZn3) 3.35 -2.22 1.23 1.06 1.33 0.79", "Zn 49 (3 O) 3.41 60.0 56.2 57.2 56.8 0.23", "Zn 32 (5 O, was 4 O) 3.44 22.4 -17.3 -17.7 -17.9 0.72", "Ga 17 (4 O) 3.50 19.4 -8.4 -8.3 -8.7 0.56", "O 84 (Ga2Zn) 3.78 4.64 4.77 4.43 4.98 0.36"]}, "run_times": ["r²SCAN ground state, with core levels and field gradients, in VASP, 2 runs (153 to 154 atoms): 452 to 504 s each on 16 vCPUs (AMD EPYC, Intel Xeon).", "LAK ground state, with core levels and field gradients, in VASP (153 atoms): 526 s on 16 vCPUs (AMD EPYC).", "HSE06 ground state, with core levels and field gradients, in VASP (153 atoms): 3,822 s on 16 vCPUs (AMD EPYC)."]}